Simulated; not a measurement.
{"formula": "K3Ag3Ta2Se8", "space_group": "C2/c", "property": "band gap", "method": {"name": "HSE06, without phonons or spin–orbit coupling, but for the values that name the coupling", "program": "dft", "known_error": "In our tests on nine compounds of Cu with an early transition metal, HSE06 was usually too wide, by 0.3 eV on average, and in two such oxides of Ag it was within 0.25."}, "notes": ["HSE06's band edges were sought on its k-mesh, at points where the ground state's bands lie at or near their edges, and where its own levels pointed to a narrower gap. So a place that symmetry doesn't fix is usually taken from those bands, and is only rough.", "The change that spin–orbit coupling makes to the gap is from HSE06 made self-consistent with it.", "Coordinates of k are in the reciprocal axes of the conventional cell."], "values": {"band_gap_eV": 2.68, "gap_type": "direct", "valence_top_at": "near k = (0, 0.48, 0)", "conduction_bottom_at": "near k = (0, 0.48, 0)", "least_direct_gap_eV": 2.68, "band_gap_with_spin_orbit_eV": 2.65, "least_direct_gap_with_spin_orbit_eV": 2.65}, "structure": {"cell": {"a": 25.008, "b": 6.076, "c": 14.309, "beta": 119.59}, "sites": [["K", "4a", 0, 0, 0], ["K", "8f", 0.1944, 0.4214, 0.1085], ["Ag", "4e", 0, 0.6918, 0.25], ["Ag", "8f", 0.1299, 0.1942, 0.2929], ["Ta", "8f", 0.1292, 0.3058, 0.7827], ["Se", "8f", 0.0462, 0.4678, 0.1487], ["Se", "8f", 0.0983, 0.0941, 0.8935], ["Se", "8f", 0.1603, 0.076, 0.6809], ["Se", "8f", 0.2174, 0.4812, 0.4016]], "relaxed_in": "r²SCAN+rVV10", "starting_structure": "a measured one from the Crystallography Open Database"}, "ground_state": {"method": "r²SCAN+rVV10", "program": "dft", "energy_above_hull_meV_per_atom": 0, "band_gap_eV": 2.11, "band_gap_with_spin_orbit_eV": 2.08, "magnetic_order": "none"}, "run_times": {"this_property": ["HSE06 single point with band energies, 2 runs (32 atoms, 9 k-points): 42 s (bands at 2 k-points) and 56 s (bands at 7 k-points) on 32 vCPUs (Intel Xeon).", "HSE06+SOC single point with band energies (32 atoms, 9 k-points, bands at 2 k-points): 5.8 min on 32 vCPUs (Intel Xeon).", "Together these used 4.0 vCPU-hours."]}}